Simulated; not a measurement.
{"formula": "Ca2InNbO6", "space_group": "P2_1/c", "property": "the electronic and static permittivities, Born charges and optical vibrations at Γ", "method": {"name": "the dielectric response, starting from the crystal as relaxed in r²SCAN+D3", "program": "our DFT code", "run_in": "r²SCAN+D3", "as_run": ["Our DFT code calculated the response to a field and the vibrations at Γ by perturbation theory in r²SCAN+D3, for the relaxed crystal."], "by_quantity": ["birefringence: r²SCAN+D3, of the electrons alone, at long wavelengths; in size", "refractive index: r²SCAN+D3, of the electrons alone, at long wavelengths"], "in_general": "Perturbation theory gives the electronic permittivity and, except in most magnets, the Born charges. Where it can't take the ground state's functional, another stands in. Harmonic vibrations give the ions' part. Against measurements, r²SCAN's electronic permittivity was typically 5% off (HSE06's 2%), at worst 31% high or 66% low, and the top frequency 3%. Across 120 crystals, r²SCAN's static permittivity was typically 4% off below 20, and 21% above. Our DFT code gives the electrons' response and force constants. A repeat uses VASP. Our own scripts take slopes where runs give only forces or Berry phases, impose symmetry and sum rules, find the modes, and apply Gonze and Lee's formulas."}, "notes": ["Our DFT code calculated the response to a field and the vibrations at Γ by perturbation theory in r²SCAN+D3, for the relaxed crystal."], "values": {"electronic_permittivity": 4.38, "static_permittivity": 25.5, "refractive_index": 2.093, "birefringence": 0.028, "lowest_optical_vibration_at_Γ_in_cm⁻¹": 97, "highest_vibration_at_Γ_without_the_longitudinal_shift_in_cm⁻¹": 782, "highest_vibration_at_Γ_with_the_longitudinal_shift_in_cm⁻¹": 782}, "structure": {"cell": {"a": 5.493, "b": 5.708, "c": 9.627, "beta": 124.97}, "sites": [["Ca", "4e", 0.2623, -0.056, 0.7475], ["In", "2a", 0, 0, 0], ["Nb", "2d", 0.5, 0, 0.5], ["O", "4e", 0.1539, -0.0408, 0.2607], ["O", "4e", 0.2592, 0.1894, 0.5519], ["O", "4e", 0.3748, 0.7116, 0.5599]], "relaxed_in": "r²SCAN+D3", "starting_structure": "a measured one from the Crystallography Open Database"}, "notes_on_the_results": {"notes": ["Electronic permittivity ε∞, with the ions held: 4.43 along b, and from 4.31 to 4.40 in the plane of a and c, with a mean of 4.38. Well below the gap and above the vibrations, the mean gives a refractive index of 2.093, and the birefringence is 0.028.", "Born charges in e, as means over directions: Ca +2.43 (principal values +2.25, +2.38 and +2.65), In +3.94, Nb +6.70, O1 −2.58 (principal values −4.06, −2.00 and −1.68), O2 −2.57 (principal values −4.05, −1.89 and −1.77), O3 −2.60 (principal values −4.21, −1.82 and −1.76).", "Static permittivity, with the ions free and the cell held: 22.2 along b, and from 21.8 to 32.4 in the plane of a and c, with a mean of 25.5. Of the 21.1 that the ions add to the mean, 2.99 comes from the vibration at 106 cm⁻¹ (kinetic energy 39% In, 36% O and 19% Nb), 2.70 from that at 204 cm⁻¹ (52% O, 33% In and 12% Nb) and 2.35 from that at 148 cm⁻¹ (37% Ca, 30% In and 27% O). The polar vibrations' mean frequency, weighted by what each adds and taken over inverse squares, is 177 cm⁻¹.", "Optical vibrations at Γ, without the longitudinal shift, run from 97 to 782 cm⁻¹, and number 57. The lowest one's kinetic energy is 30% Nb, 29% O, 27% In and 14% Ca, and the highest one's 100% O. With the field that a long polar wave brings, the polar vibrations reach 744 cm⁻¹ at most, so the highest frequency is still the 782 of one that isn't polar."]}, "run_times": {"this_calculation": ["Our DFT code, r²SCAN+D3 DFPT Γ-point phonons, permittivity and Born charges with their ground state (20 atoms, 36 k-points, 144-point k-mesh for the field's response in a reduced basis): 10 min on 16 vCPUs (Intel Xeon)."]}}